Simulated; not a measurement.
{"film": "Cu", "face": "Cu(111)", "precursor": "[Cu(Me-amd)]2", "co_reactants": ["B2H6"], "abbreviations": {"HMe-amd": "N,N'-dimethylacetamidine, C4H10N2", "Me-amd": "N,N'-dimethylacetamidinate, C4H9N2"}, "about": "A calculated cycle of thermal atomic layer deposition (ALD), in growth on one face of the film itself, so it says nothing of nucleation on another material. Its values are calculated, and use a measurement only where they say so. The precursor and the process may never have been tried, and volatility wasn't calculated. * marks an adsorbed species, (g) a gas and (s) a solid. Formulas show which atoms are joined, and no multiple bonds.", "caveat": "In rev-vdW-DF2's tests of this slab with Cl, CO and an adatom, a finer k-mesh than the energies' moved an energy of adsorption by up to 0.02 eV (1.4%), a wider cell (where the site was the same) by 0.03 eV (2.2%), and more held layers by 0.04 eV (3.0%), where the percentages are of those energies' mean size.", "series": ["Thermal ALD on Cu(111) with B2H6, in which the metal's precursor changes", "Thermal ALD on Cu(111) from [Cu(Me-amd)]2, in which the co-reactant changes", "Thermal ALD from [Cu(Me-amd)]2 and B2H6, in which the film or its face changes"], "conditions": "[Cu(Me-amd)]2 at 10 Pa for 2 s, then B2H6 at 100 Pa for 10 s, each followed by 5 s in vacuum. Single Cu(Me-amd) units are in equilibrium with larger molecules, which are taken to land as such units with no barrier. Single BH3 units are in equilibrium with larger molecules, which are taken to land as such units with no barrier.", "method": {"slab": "The slab was cut from the crystal at rev-vdW-DF2's lattice (a = 3.608 Å), and is 6.2 Å thick, with its lowest 50% of atoms held.", "dft": "Plane-wave PAW DFT in our DFT code. Each adsorbed fragment and each step was calculated alone on a slab about 11 to 14 Å wide. Learned potentials proposed poses and paths, and rev-vdW-DF2 gave the structures and the adsorbates' harmonic vibrations. r²SCAN+rVV10, optB88-vdW and RPBE are single points on those. optB88-vdW is close kin to rev-vdW-DF2, so their agreement shows little. RPBE has no dispersion, and can leave a molecule unbound on those structures, which acts as a false barrier to its landing, so its kinetics means little for bulky precursors.", "network": "The steps were listed by rule: the loss of each ligand, the scissions of small fragments, chosen transfers of H and of ligands, and the ways to volatile products. A step outside that list may be faster. A metal complex or silane that any of our cycles doses is taken only in the pose in which it lands, even where a step makes it on the face. Some have a form that is lower by 0.2 to about 2 eV, so such a step can be far too slow. A larger ligand breaks down only by the one or two routes that a rough search with the learned potential PET-MAD found easiest, and takes H in one order. That choice matters: for one Ru precursor, adding other cycles' carbon fragments cut the growth 7 to 600 times, and the precursor's own deposition thousands of times.", "rates": "Harmonic transition-state theory, on the adsorbates' own modes less a saddle's lowest, with those under 50 cm⁻¹ raised to that, and ideal gases with their full entropy. There's no tunnelling, and equivalent paths count once. Diffusion and a molecule's landing in its adsorbed state are assumed to have no barrier. An atom joins or leaves a solid, with no barrier, as a bare adatom. On a flat face a lone one usually lies well above the solid, so the last ligand may leave more easily at a real step or island. A metal atom can also do so with one of the face's O, as at a kink, and in a further run with one halogen. Either can give etching, which may or may not be real. Where DFT's layers of a compound film's own elements, or of Al or Zn, gather into islands, atoms also pass straight between those and the solids, which can speed etching as well as growth, though a step's values are a lone adatom's. Other atoms first have to leave theirs.", "simulation": "Our own mean-field rate equations, with 15 sites a nm² and nothing fitted to measurements, ran from the clean face for up to 100 cycles. Residues can go on building up for thousands, so even a growth that isn't marked as still changing may later fall, or stop. By-products never return, one with a metal, Si or B but no C or H leaves no faster than its vapour pressure in that functional allows (where it isn't also a reactant, and the calculated solids and 100 Pa of O2 can make it up; RPBE's is often many powers of ten above the others', and can give false etching), and the face keeps its structure. In a cycle, residues stay on top and block the face, and a solid that their chemical potentials favour is only noted. The precursor was also run by itself, on the steps that all its cycles on this face share, and once more with its metal's carbides, nitrides, oxides and phosphides free to grow and one atomic layer of the film within reach. Any carbon of its own can also become graphite, with no barrier, in a third such run, and in no other. In those three its own O, and its N except on a nitride, are crowded as its other fragments are. No other solid has a surface of its own, so the model can miss the growth of an oxide that ends a real window. The cycles ended sooner only where they repeated exactly, or were very slow to integrate. Any others are marked as still changing if their deposit varied by over 5% plus 0.005 atoms a nm² in the last 30, unless they swing. A swing's mean can depend on the time steps. Si or B that nothing takes up stays adsorbed, so its dose limits itself by assumption. Bare foreign adatoms that are under 1e-20 a site name no solid, unless the face also holds islands of them, or bare carbon chains.", "crowding": "A fragment's binding weakens as in DFT's layers of it, or of one with the same two or more atoms other than H, and steeply beyond the densest, which a small cell can make too sharp for a large ligand. Any other, and NH3, is raised by the layer's spreading pressure times its van der Waals footprint, and if it's volatile by at most its binding. Any attraction in DFT's layers is left out, unless single atoms gather into islands. A gas with a calculated vapour pressure counts as volatile above 1e-4 Pa, a sharp switch that can itself start or stop the growth. Only this cycle's own layers lend their curves, so another cycle on this face may crowd the same fragment differently. A molecule that may lie on top of the layer takes almost no room, so one that evaporates slowly can pile up past a layer. A metal complex's saddle is raised as its reactants are, and any other by the mean of its two sides. There are no hydrogen bonds between unlike species, so NH3 and H2O are hindered too much. In 5678 of our rev-vdW-DF2 calculations of a fragment or a saddle in a layer of another, made after this rule was chosen, the mean rise was 0.52 eV, and 0.80 eV by this rule, whose mean error was 0.50 eV (77% of the rises' mean size). 40% of those layers were of O, CO, Cl or F, and 75% on pure metals. A full layer can jam, since a step's products need their whole size in it, which can give a false lack of growth. Growth can be very sensitive to those sizes: making one residue 7% smaller cut one cycle's a hundredfold, and giving fragments that differ only in H their own sizes, in place of one, moved some onsets by over 200 K, in several functionals alike. The model also assumes that H crowds only H, that bare metal atoms crowd only each other, that a co-reactant's own O, N, halogen, Si, B, Al or Zn species crowd only each other (but for O beside a halide or oxide precursor), and that all the rest crowd each other. In DFT's layers those groups do crowd each other. The assumption stands in for a real layer's defects and for reactions on top of it, so the groups' amounts can add up to more than a real face holds. One further run has a single group. Where a layer was calculated in two cells, and its lone fragment binds more strongly in the wider one than in the narrower, that gain is left out, as is any smaller repulsion. B with one or two H or halogens and no layer of its own is assumed to be crowded as B is, since by its footprint a full layer of B could never leave."}, "checks_against_measurements": ["This model missed our pass mark against published processes (70% of each outcome right, and temperatures within 50 K, better than guessing their median and 75% in order). So did an earlier version, whose cases guided its changes. It ran at its own doses, on flat faces, and is fitted to no case, but wasn't built blind to any. Growth counted, self-limited or not, at any temperature that the paper tried, unless one foreign solid stayed favoured. The figures are rev-vdW-DF2's. Its new cases are too few for a pass. Of 6 processes that grew the metal, it grew it in 3, but all of those are just old cases with one more dose. In 6 that grew an oxide or a nitride, it grew no metal, but nothing else either. For 7 precursors, its temperatures of decomposition were a mean 219 K from the published ones (42% of the absolute temperature; +162 K with its sign), or 120 K (23%; +40 K) if their carbon can become graphite, against 85 K for guessing their median. Many of the published ones are only upper bounds, and one is disputed. On the old cases, which are no test of the changes, it grew the metal in 19 of the 24 that did (RPBE in 4, and rev-vdW-DF2 in 2 if every adsorbate crowds every other), and wrongly in 3 of the 11 that didn't. It was off by 78 K (16%; +58 K) in 18 lowest reported temperatures of growth, against 47 K for guessing, and by 267 K (50%; +255 K) in 8 of decomposition, or 126 K (24%; +37 K) with graphite, against 86 K. Temperatures outside 50 to 650 °C count as those ends, and without graphite 9 of the 15 precursors didn't decompose below 650 °C. Most of the processes that grew the metal burn the ligands of Ru, Rh or Ir, and none confirms the model's growth from a chloride, or of a silicide or an aluminide.", "The model also missed our pass mark on published processes for Co, Cu, Ni, Pt, W and four nitrides, with no silicide or aluminide among them. They were listed beforehand, but the model was then changed after runs on closely related cycles, and a few weren't calculated. In rev-vdW-DF2 it grew the metal in 13 of 15 that did (7 if every adsorbate crowds every other, and 4 in RPBE), though two of those were only a Cu precursor's own decomposition. The count stayed at 13 until more of nitrogen's steps were added, which made it 14, but that came after these results had been seen, so the gain is no test. It grew the metal in just 2 of 12 more that had been set aside as poorer tests. It grew a conducting nitride in 2 of 10 that did, and only from 450 °C. Of 28 that gave an oxide, another nitride or nothing, it wrongly grew the conductor in 11 (4 with that crowding), and nothing in 14. With O₂ or O₃ as the only co-reactant, all 12 processes of Co, Cu, Ni and W really gave oxides, but it gave the metal in 7. It was off by a mean 122 K (23% of the absolute temperature; +89 K with its sign) in 11 lowest reported temperatures of growth, most of all on the nitrides, against 79 K for guessing their median. In 11 temperatures of decomposition, many only bounds and none on Cu or Ni, it was off by 264 K (51%; +264 K), or 135 K (26%; +84 K) with graphite, against 66 K. Those figures count as 650 °C the 2 that didn't grow below that, and the 7 that didn't decompose (1 with graphite).", "Against the tabulated enthalpies of 26 whole reactions of 12 precursors (halides, carbonyls and RuO₄), for each molecule of precursor, the mean absolute error was 1.57 eV (47% of the mean size) in rev-vdW-DF2, 1.59 (47%) in r²SCAN+rVV10, 1.94 (57%) in optB88-vdW and 1.76 (52%) in RPBE. Every one was too far uphill in every method, so the methods' spread doesn't show this error. VASP repeated three of them in all but RPBE, and was a further 0.05 to 0.36 eV uphill (2% to 13% of the error). In rev-vdW-DF2, 93 differences between them of over 0.3 eV (5.1 on average) were 15% off, and 95% had the right sign. So rev-vdW-DF2 missed our pass mark (0.5 eV and 15%). For 3 that burn two precursors' ligands, the mean absolute error was 5.53 eV (8.9% of the mean size) in rev-vdW-DF2, 4.46 (7.1%) in r²SCAN+rVV10, 5.67 (9.1%) in optB88-vdW and 4.88 (7.8%) in RPBE. So rev-vdW-DF2 missed our pass mark (the same).", "Against 15 barriers of small molecules on Ru, Rh, Ir and NiAl, derived from measurements (three are those of functionals that match molecular beams, one of them RPBE), the mean absolute error was 0.41 eV (46% of the mean size) in rev-vdW-DF2, 0.50 (55%) in r²SCAN+rVV10, 0.35 (39%) in optB88-vdW and 0.16 (18%) in RPBE. On average rev-vdW-DF2 put the 7 from the gas 0.56 eV (77%) too low, the 5 splittings on the surface 0.29 eV (31%) too low and the 3 recombinations 0.28 eV (22%) too high. In rev-vdW-DF2, 29 differences between them of over 0.2 eV (0.87 on average) were 58% off, and 86% had the right sign. So rev-vdW-DF2 missed our pass mark (0.2 eV and 25%, with differences under 50% off and 85% right in sign). RPBE met it. Trends between faces are barely tested. No measured case had a halogen, a precursor or a large ligand, or was on Mo or a silicide.", "Against 9 binding energies of H, O and small molecules on Ru, Rh and Ir, derived from measurements, the mean absolute error was 0.33 eV (29% of the mean size) in rev-vdW-DF2, 0.49 (43%) in r²SCAN+rVV10, 0.33 (29%) in optB88-vdW and 0.29 (25%) in RPBE. In rev-vdW-DF2, all of them were too strong. RPBE's error is mostly that of NH₃ and two alkanes, which it binds too weakly or not at all. In rev-vdW-DF2, 7 differences between them of over 0.2 eV (0.61 on average) were 25% off, and 100% had the right sign. So rev-vdW-DF2 missed our pass mark (0.2 eV and 25%, with differences under 50% off and 85% right in sign). Trends between faces are barely tested. No measured case had a halogen, a precursor or a large ligand, or was on Mo or a compound."], "this_network": {"fragments": 56, "steps": {"with a saddle": 83, "with an estimated top": 1}, "layers": 14}, "how_steps_are_given": "Each functional's list is the reaction energy and the barrier (electronic, in eV), and log10 of the rate constant per second at 200, 300 and 400 °C. All are for the bare face, and count from reactants that lie apart, so crowding changes them. A rate is the constant times each reactant's coverage, and a landing's is for one site at its dose's pressure. The bonds and the prefactor are rev-vdW-DF2's, and the prefactor goes with the electronic barrier at 300 °C. The lists of fastest steps rank only scissions, chosen transfers and desorption, and not additions or most other reverse steps, which may be faster.", "cycle": {"simulation": "rev-vdW-DF2's at 100 °C", "outcome": "self-limited growth", "its last cycle's balance for each Cu atom, to two figures, without traces but with side reactions, which an endless supply of gas can make huge": "0.5 [Cu(Me-amd)]2(g) + 0.41 B2H6(g) → Cu(s) + 0.82 BH2N(C(CH3)(NCH3))(CH3)(g) + 0.12 HMe-amd(g) + 0.059 CH3NC(CH3)NCH2(g) + 0.38 H2(g)", "route": "One closed route along that cycle's net flows, for one unit of Cu. Others run beside it, so its net reaction needn't be the balance.", "net": {"reaction": "1/2 [Cu(Me-amd)]2(g) + 1/2 B2H6(g) → Cu(s) + BH2N(C(CH3)(NCH3))(CH3)(g) + 1/2 H2(g)", "electronic energy, and free energy at 200, 300 and 400 °C with each gas at 1 bar, in eV": {"rev-vdW-DF2": [-1.13, -1.57, -1.65, -1.73], "r²SCAN+rVV10": [-1.17, -1.61, -1.69, -1.77], "optB88-vdW": [-1.06, -1.5, -1.58, -1.66], "RPBE": [-1.0, -1.44, -1.52, -1.6]}, "agreement": "The functionals agree on the sign at 300 °C, where they differ by up to 0.17 eV, or 11% of its mean size.", "by_other_methods": {"about": "Enthalpy at 298 K, partly from measurement. The gases and the solid's free atoms are in each method, in Gaussians, with rev-vdW-DF2's vibrations. The atoms condense by their elements' measured enthalpies of sublimation (CRC Handbook, 2000), and a compound forms from its elements in rev-vdW-DF2. It has no spin–orbit coupling, whose lowering of a heavy atom would put deposition further downhill. No rate or simulation uses it. Against the tabulated enthalpies of 12 reductions of gaseous halides and oxides by H₂, the mean absolute error was 0.46 eV (20% of the mean size) in ωB97M-V, 0.55 (23%) in ωB97M(2) and 0.35 (15%) in CCSD(T). So ωB97M-V missed our pass mark (0.5 eV and 15%). On the 26 reactions by which the slabs' methods were checked, the mean absolute error was 0.72 eV (21% of the mean size) in ωB97M-V, 0.85 (25%) in ωB97M(2) and 0.32 (9.4%) in CCSD(T). On the 3 that burn ligands, the mean absolute error was 1.68 eV (2.7% of the mean size) in ωB97M-V, 1.68 (2.7%) in ωB97M(2) and 0.32 (2.1%) in CCSD(T) (on the 1 that gave a value). No scored case had Rh or Ir.", "enthalpy_at_25_°C_eV": {"CCSD(T)": -0.64, "ωB97M-V": -1.09, "ωB97M(2)": -0.72}}}, "doses": [{"dose": "[Cu(Me-amd)]2", "sum": "1/2 [Cu(Me-amd)]2(g) → Cu(s) + Me-amd*", "steps": [{"step": "[Cu(Me-amd)]2(g) → 2 Cu(Me-amd)*", "times": "1/2", "rev-vdW-DF2": [-1.47, 0.0, 3.7, 3.6, 3.6], "r²SCAN+rVV10": [-2.26, 0.0, 3.7, 3.6, 3.6], "optB88-vdW": [-1.63, 0.0, 3.7, 3.6, 3.6], "RPBE": [0.97, 0.97, -12.7, -10.7, -9.3]}, {"step": "Cu(Me-amd)* → Cu* + Me-amd*", "rev-vdW-DF2": [0.08, 0.15, 11.3, 11.5, 11.7], "r²SCAN+rVV10": [0.14, 0.2, 10.7, 11.0, 11.3], "optB88-vdW": [0.07, 0.13, 11.4, 11.6, 11.8], "RPBE": [-0.04, 0.13, 11.5, 11.7, 11.9], "bonds_at_the_saddle": "Cu–N 2.87 Å", "log10_prefactor": 12.8}, {"step": "Cu* → Cu(s)", "reaction_energy_eV": {"rev-vdW-DF2": -0.81, "r²SCAN+rVV10": -0.97, "optB88-vdW": -0.76, "RPBE": -0.7}}]}, {"dose": "B2H6", "sum": "1/2 B2H6(g) + Me-amd* → BH2N(C(CH3)(NCH3))(CH3)(g) + 1/2 H2(g)", "steps": [{"step": "B2H6(g) → 2 BH3*", "times": "1/2", "rev-vdW-DF2": [-0.81, 0.0, 5.2, 5.1, 5.1], "r²SCAN+rVV10": [-1.41, 0.0, 5.2, 5.1, 5.1], "optB88-vdW": [-0.64, 0.0, 5.2, 5.1, 5.1], "RPBE": [0.23, 0.23, 0.6, 0.9, 1.1]}, {"step": "BH3* → BH2* + H*", "rev-vdW-DF2": [0.46, 0.64, 7.1, 8.2, 9.0], "r²SCAN+rVV10": [0.44, 0.66, 6.9, 8.0, 8.8], "optB88-vdW": [0.48, 0.67, 6.9, 8.0, 8.8], "RPBE": [0.41, 0.6, 7.6, 8.6, 9.3], "bonds_at_the_saddle": "B–H 2.00 Å", "log10_prefactor": 13.9}, {"step": "Me-amd* + BH2* → BH2N(C(CH3)(NCH3))(CH3)*", "rev-vdW-DF2": [-1.09, 0.04, 11.6, 11.7, 11.8], "r²SCAN+rVV10": [-1.03, 0.07, 11.3, 11.5, 11.6], "optB88-vdW": [-1.08, 0.03, 11.8, 11.8, 11.9], "RPBE": [-0.93, 0.17, 10.2, 10.6, 10.8], "bonds_at_the_saddle": "B–N 2.72 Å", "log10_prefactor": 12.1}, {"step": "BH2N(C(CH3)(NCH3))(CH3)* → BH2N(C(CH3)(NCH3))(CH3)(g)", "rev-vdW-DF2": [1.17, 1.17, 6.8, 8.9, 10.3], "r²SCAN+rVV10": [1.73, 1.73, 0.9, 4.0, 6.1], "optB88-vdW": [1.2, 1.2, 6.5, 8.7, 10.1], "RPBE": [-0.42, 0.0, 13.0, 13.1, 13.1], "log10_prefactor": 19.2}, {"step": "2 H* → H2*", "times": "1/2", "rev-vdW-DF2": [0.37, 0.91, 4.5, 6.2, 7.4], "r²SCAN+rVV10": [0.67, 1.01, 3.6, 5.4, 6.7], "optB88-vdW": [0.27, 0.94, 4.3, 6.0, 7.2], "RPBE": [0.19, 0.94, 4.3, 6.0, 7.2], "bonds_at_the_saddle": "H–H 1.00 Å", "log10_prefactor": 14.2}, {"step": "H2* → H2(g)", "times": "1/2", "rev-vdW-DF2": [0.04, 0.04, 11.2, 11.1, 11.0], "r²SCAN+rVV10": [0.05, 0.05, 11.1, 11.1, 11.0], "optB88-vdW": [0.05, 0.05, 11.1, 11.0, 11.0], "RPBE": [-0.02, 0.0, 11.9, 11.6, 11.5], "log10_prefactor": 11.4}]}]}, "competing_reactions": {"fastest_steps_of_each_reactant_and_ligand": {"Cu(Me-amd)*": [{"step": "Cu(Me-amd)* → Cu* + Me-amd*", "values": "as above"}, {"step": "Cu(Me-amd)* + H* → Cu* + HMe-amd*", "note": "Its top is the highest of several saddles.", "rev-vdW-DF2": [0.05, 0.77, 6.0, 7.3, 8.3], "r²SCAN+rVV10": [0.33, 0.94, 4.1, 5.8, 7.0], "optB88-vdW": [0.02, 0.79, 5.6, 7.1, 8.1], "RPBE": [-0.3, 0.68, 6.8, 8.1, 8.9], "bonds_at_the_saddle": "Cu–N 1.99 Å, N–H 1.57 Å", "log10_prefactor": 14.1}, {"step": "Cu(Me-amd)* → Cu(CH3NC(CH3)NCH2)* + H*", "rev-vdW-DF2": [0.6, 1.01, 4.5, 6.0, 7.2], "r²SCAN+rVV10": [0.45, 1.03, 4.3, 5.9, 7.1], "optB88-vdW": [0.71, 1.06, 3.9, 5.6, 6.8], "RPBE": [0.49, 1.03, 4.2, 5.8, 7.0], "bonds_at_the_saddle": "C–H 1.79 Å", "log10_prefactor": 14.9}, {"step": "Cu(Me-amd)* → Cu(Me-amd)(g)", "rev-vdW-DF2": [3.0, 3.0, -11.6, -6.2, -2.5], "r²SCAN+rVV10": [3.62, 3.62, -18.2, -11.6, -7.1], "optB88-vdW": [3.09, 3.09, -12.6, -7.0, -3.2], "RPBE": [1.47, 1.47, 4.7, 7.2, 9.0], "log10_prefactor": 20.2}], "BH3*": [{"step": "BH3* → BH2* + H*", "values": "as above"}, {"step": "BH3* → BH3(g)", "rev-vdW-DF2": [1.43, 1.43, 1.4, 4.0, 5.8], "r²SCAN+rVV10": [1.79, 1.79, -2.4, 0.8, 3.1], "optB88-vdW": [1.28, 1.28, 3.0, 5.2, 6.8], "RPBE": [0.85, 0.85, 7.5, 9.0, 10.1], "log10_prefactor": 16.5}], "Me-amd*": [{"step": "Me-amd* → CH3NC(CH3)NCH2* + H*", "rev-vdW-DF2": [0.62, 1.21, 1.4, 3.4, 4.8], "r²SCAN+rVV10": [0.46, 1.18, 1.7, 3.6, 5.0], "optB88-vdW": [0.7, 1.29, 0.6, 2.7, 4.2], "RPBE": [0.85, 1.39, -0.5, 1.8, 3.4], "bonds_at_the_saddle": "C–H 1.85 Å", "log10_prefactor": 14.0}]}, "the_precursor_alone": {"about": "One dose and purge of the precursor on the clean face at 400 °C, in rev-vdW-DF2's simulation.", "gases_given_off_less_taken_up_per_nm2": {"CH3NC(CH3)NCH2(g)": 120000, "[Cu(Me-amd)]2(g)": -120000, "HMe-amd(g)": 120000, "H2(g)": 2400, "CH3CHNCH3(g)": 78, "HCN(g)": 76, "CH3NCCH2(g)": 0.046}, "left_on_each_nm2": {"CN*": 2.0}, "one_of_its_routes": "[Cu(Me-amd)]2(g) → 2 Cu(s) + HMe-amd(g) + CH3NC(CH3)NCH2(g)", "steps": [{"step": "[Cu(Me-amd)]2(g) → 2 Cu(Me-amd)*", "values": "as above"}, {"step": "Cu(Me-amd)* → Cu* + Me-amd*", "times": "2", "values": "as above"}, {"step": "Me-amd* → CH3NC(CH3)NCH2* + H*", "values": "as above"}, {"step": "Me-amd* + H* → HMe-amd*", "rev-vdW-DF2": [-0.02, 0.79, 5.1, 6.5, 7.5], "r²SCAN+rVV10": [0.19, 0.92, 3.7, 5.3, 6.5], "optB88-vdW": [-0.05, 0.83, 4.6, 6.1, 7.2], "RPBE": [-0.26, 0.82, 4.7, 6.2, 7.3], "bonds_at_the_saddle": "N–H 1.51 Å", "log10_prefactor": 13.4}, {"step": "HMe-amd* → HMe-amd(g)", "rev-vdW-DF2": [1.0, 1.0, 7.5, 9.1, 10.3], "r²SCAN+rVV10": [1.24, 1.24, 4.8, 7.0, 8.4], "optB88-vdW": [1.09, 1.09, 6.5, 8.3, 9.6], "RPBE": [-0.1, 0.0, 13.0, 13.1, 13.1], "log10_prefactor": 17.9}, {"step": "CH3NC(CH3)NCH2* → CH3NC(CH3)NCH2(g)", "rev-vdW-DF2": [1.54, 1.54, 2.7, 5.4, 7.3], "r²SCAN+rVV10": [2.03, 2.03, -2.5, 1.1, 3.6], "optB88-vdW": [1.55, 1.55, 2.6, 5.3, 7.2], "RPBE": [0.09, 0.09, 13.0, 13.1, 13.1], "log10_prefactor": 19.0}, {"step": "Cu* → Cu(s)", "times": "2", "values": "as above"}]}, "by_thermodynamics": {"about": "Each reactant's most favourable overall reaction by itself or with the film, whatever its rate, among the calculated solids and this network's gases, by rev-vdW-DF2's free energy at 300 °C.", "[Cu(Me-amd)]2": {"reaction": "[Cu(Me-amd)]2(g) → 2 Cu(s) + 7/2 C(s) + 2 N2(g) + 9/2 CH4(g)", "electronic energy, and free energy at 200, 300 and 400 °C with each gas at 1 bar, in eV": {"rev-vdW-DF2": [-3.66, -7.67, -8.4, -9.12], "r²SCAN+rVV10": [-4.01, -8.01, -8.75, -9.47], "optB88-vdW": [-3.77, -7.77, -8.5, -9.22], "RPBE": [-4.33, -8.33, -9.06, -9.79]}, "agreement": "The functionals agree on the sign at 300 °C, where they differ by up to 0.66 eV, or 8% of its mean size."}, "B2H6": {"reaction": "B2H6(g) → 2 B(s) + 3 H2(g)", "electronic energy, and free energy at 200, 300 and 400 °C with each gas at 1 bar, in eV": {"rev-vdW-DF2": [-0.13, -1.41, -1.61, -1.82], "r²SCAN+rVV10": [0.07, -1.22, -1.42, -1.63], "optB88-vdW": [0.03, -1.26, -1.46, -1.67], "RPBE": [0.27, -1.01, -1.21, -1.42]}, "agreement": "The functionals agree on the sign at 300 °C, where they differ by up to 0.40 eV, or 28% of its mean size."}}, "decomposition_in_the_gas": {"method": "Single points in Gaussian bases in our DFT code, on PBE0-D3(BJ) structures, for the single steps that a search with the learned potential OrbMol-v2 found likeliest. Saddles have transition-state theory's rates, and bonds that break without one a ceiling, from rejoining at every collision. The rates are for 10 Pa of the vapour in 100 Pa of N2, and are forward ones alone, so less is lost where the products rejoin. Surfaces, chains and routes of several steps aren't counted, and can be far faster. Against 5 measured rates of silanes' and aluminium alkyls' eliminations at high pressure, the rates were off by a mean factor of 18.1 in ωB97M-V, 19.8 in PBE0-D3(BJ) and 86.0 in r²SCAN-D4. As free-energy barriers, in ωB97M-V, 8 differences between them of over 0.2 eV (0.68 on average) were 29% off, and 100% had the right sign. So ωB97M-V missed our pass mark (tenfold, with differences under 50% off and 85% right in sign). No transition metal's rate was checked, nor the slowing at low pressure. These rates aren't in the simulation.", "[Cu(Me-amd)]2": {"fastest_at_400_°C": "Cu(Me-amd) → CuH + CH3NC(CH3)NCH2", "doubts": ["These are the rates of the route through single Cu(Me-amd) alone, and neither the vapour's rate nor a ceiling on it: at 300 °C it's mostly oligomers, which may decompose far faster by themselves."], "log10 of the calculated channels' forward rate per second at 200, 300 and 400 °C": {"ωB97M-V": [-14.0, -7.5, -3.3], "PBE0-D3(BJ)": [-16.1, -9.0, -4.3], "r²SCAN-D4": [-18.1, -10.8, -6.0], "ωB97M(2)": [-18.1, -10.6, -5.7], "CCSD(T)": [-17.8, -10.3, -5.5]}, "notes_on_the_results": {"doubts": ["The splitting of Cu2(Me-amd)2 isn't counted as decomposition. In ωB97M-V, under 0.1% of the formula units in 10 Pa are single Cu(Me-amd) at 100 °C, and under 0.1% at 400 °C. The total lacks their reactions with each other, and the oligomers' own channels."]}}, "B2H6": {"fastest_at_400_°C": "BH3 → BH + H2", "doubts": ["These are the rates of the route through single BH3 alone, and neither the vapour's rate nor a ceiling on it: at 300 °C it's mostly oligomers, which may decompose far faster by themselves.", "The splitting of B2H6 isn't counted as decomposition. In ωB97M-V, under 0.1% of the formula units in 10 Pa are single BH3 at 100 °C, and 12.3% at 400 °C. The total lacks their reactions with each other, and the oligomers' own channels."], "log10 of the calculated channels' forward rate per second at 200, 300 and 400 °C": {"ωB97M-V": [-31.9, -23.5, -17.6], "PBE0-D3(BJ)": [-34.6, -25.7, -19.4], "r²SCAN-D4": [-33.9, -25.1, -19.0], "ωB97M(2)": [-32.9, -24.3, -18.2], "CCSD(T)": [-30.6, -22.4, -16.6]}}}}, "simulated_growth": {"about": "Simulated every 25 °C. Growth is the metal's atoms a nm² in the last cycle, and counts from 0.15. It's unlimited, as in chemical vapour deposition, if it's over 30 or if a dose of the precursor by itself still deposits over a quarter as much after 200 to 1,900 s of it, on the shared steps, which lack any traps or routes that this cycle's add. That deposit may then still be changing, by tenfold or more. What one reactant deposits otherwise is named at about that share, and etching is a net loss of the metal. Such rates assume an endless supply of gas. Self-limited growth needn't be saturated, since the cycle may clear the residues that stop a reactant by itself. A window is where growth is self-limited, the metal's share of the deposit is within 9 at.% of the film's, the precursor doesn't go on depositing with its residues, and no foreign solid is named. One is named only if it's favoured at the end of every dose (in unlimited growth, of the precursor's), among the elements and the incomplete set of compounds, nearly all binary, that were calculated. The face also has to hold over one atom a nm² of each of its foreign elements, even if only in whole ligands, so a solid may be favoured within a window too. Of several, the one that gains most for each of its atoms is named, though another may be more stable. Wherever growth passed those tests as self-limited, up to five cycles were also run with the precursor's dose 100 times as long, and likewise with that of any co-reactant with Al or Zn. The precursor's part of a deposit is its metal, and that co-reactant's is all the rest. Unless that part was then under 4.5 atoms a nm², or under 7.5 times the usual growth, whole runs followed with the dose 10 and 100 times as long, and one that swings gives its mean. A rise from one length to the next is steep if each usual dose's length adds over 0.15 atoms a nm², and over a quarter of the usual growth. Growth doesn't count as self-limited where that part passes 45 atoms a nm² (80 for the precursor on a metal, with a co-reactant of Si or B, or with one of Al or Zn where the precursor alone deposits under 0.15) with or after a steep rise, even if it then levels off. Where the hundredfold dose gave under 45, but over 13.5 and over 22.5 times the usual growth, a dose 1,000 times as long was run too, which counts only if its own rise is steep. All those runs start from the clean face, which a longer dose can poison sooner, so a rise can be missed. The amounts are given up to 400 °C, and not for the further runs. All four functionals put every checked deposition from a halide, a carbonyl or RuO4 too far uphill, by about half of its enthalpy's mean size, so a lack of growth, or etching, may be false even where they agree.", "doubt": "As the precursor lands, a ligand already lets go of much of its hold on the metal, so its binding includes that, and its first barriers aren't those of the whole molecule. Whether a search finds such a form is partly chance, and can make similar precursors' binding differ by over 2 eV. The precursor's carbon has no sink in the model's main runs, so any that stays shuts the face, and limits the growth by assumption. A lack of deposition by the precursor alone, or a window's upper end, is therefore no sign that it's stable. In the other limit, if its carbon can also become graphite with no barrier, which may be too easy, the precursor alone first goes on depositing at 125 °C in rev-vdW-DF2. Only bare C atoms and chains become graphite, so any other fragments can jam the face, and delay that by over 100 K.", "rev-vdW-DF2": {"outcomes": {"50 to 100 °C": "self-limited growth", "125 °C": "growth; the deposit rises steeply with a longer dose of [Cu(Me-amd)]2, to several layers", "150 to 250 °C": "unlimited growth, with solid B favoured", "275 to 325 °C": "unlimited growth, with solid BN favoured", "350 to 650 °C": "unlimited growth, with solid B favoured"}, "°C": [100, 150, 200, 250, 300, 350, 400], "Cu in a cycle": [3.3, 16, 160, 2300, 23000, 120000, 240000], "Cu from the precursor alone, with no sink for its carbon": [0.11, 6.2, 170, 2400, 23000, 120000, 240000], "Cu from the precursor alone, if its residues can form solids, and its carbon graphite, with no barrier": [0.11, 6.2, 170, 2400, 23000, 120000, 240000], "atoms a nm² in a cycle with longer doses of [Cu(Me-amd)]2": {"100 °C": {"times as long": [1, 10, 100], "Cu": [3.3, 6.4, 37]}, "125 °C": {"times as long": [1, 10, 100], "Cu": [5.6, 28, 250]}}, "still_changing_in_the_last_cycle": "175 °C", "C left in broken ligands by its first dose": [0.28, 2.1, 1.2, 0.32, 0.34, 1.1, 2.0]}, "r²SCAN+rVV10": {"outcomes": {"50 °C": "self-limited growth", "75 to 100 °C": "self-limited growth, with solid B favoured", "125 to 225 °C": "unlimited growth, with solid B favoured", "250 to 325 °C": "unlimited growth, with solid BN favoured", "350 to 425 °C": "unlimited growth, with solid B favoured", "450 to 650 °C": "unlimited growth, with solid BN favoured"}, "°C": [100, 150, 200, 250, 300, 350, 400], "Cu in a cycle": [13, 30, 75, 1800, 33000, 170000, 240000], "Cu from the precursor alone, with no sink for its carbon": [1.7, 37, 81, 1800, 33000, 170000, 240000], "Cu from the precursor alone, if its residues can form solids, and its carbon graphite, with no barrier": [1.7, 37, 81, 1800, 33000, 170000, 240000], "atoms a nm² in a cycle with longer doses of [Cu(Me-amd)]2": {"100 °C, where a longer dose's amounts are still changing": {"times as long": [1, 10, 100], "Cu": [13, 22, 110]}}, "still_changing_in_the_last_cycle": "100 and 150 °C", "C left in broken ligands by its first dose": [0.32, 1.7, 4.7, 1.5, 1.5, 2.0, 4.1]}, "optB88-vdW": {"outcomes": {"50 to 125 °C": "self-limited growth", "150 °C": "unlimited growth", "175 to 275 °C": "unlimited growth, with solid B favoured", "300 to 350 °C": "unlimited growth, with solid BN favoured", "375 to 650 °C": "unlimited growth, with solid B favoured"}, "°C": [100, 150, 200, 250, 300, 350, 400], "Cu in a cycle": [3.2, 4.7, 35, 490, 5600, 36000, 160000], "Cu from the precursor alone, with no sink for its carbon": [0.13, 1.8, 30, 490, 5600, 36000, 160000], "Cu from the precursor alone, if its residues can form solids, and its carbon graphite, with no barrier": [0.13, 1.8, 30, 490, 5600, 36000, 160000], "atoms a nm² in a cycle with longer doses of [Cu(Me-amd)]2": {"125 °C": {"times as long": [1, 10, 100], "Cu": [3.2, 5.7, 31]}}, "still_changing_in_the_last_cycle": "225 °C", "C left in broken ligands by its first dose": [0, 0.39, 0.29, 0.1, 0.036, 0.19, 0.43]}, "RPBE": {"outcomes": {"50 to 200 °C": "no growth of Cu", "225 to 400 °C": "no growth of Cu, with solid B favoured", "425 to 650 °C": "unlimited growth, with solid B favoured"}, "°C": [100, 150, 200, 250, 300, 350, 400], "Cu in a cycle": [0, 0, 0, 0, 0, 0.012, 0.12], "Cu from the precursor alone, with no sink for its carbon": [0, 0, 0, 0, 0, 0.012, 0.12], "Cu from the precursor alone, if its residues can form solids, and its carbon graphite, with no barrier": [0, 0, 0, 0, 0, 0.012, 0.12], "C left in broken ligands by its first dose": [0, 0, 0, 0, 0, 0, 0], "at_400_°C_where_the_cycles_give_no_growth": {"left_on_each_nm2": {"B*": 24}, "most_limiting_step": "Cu(Me-amd)(g) → Cu(Me-amd)*, in the dose and purge of [Cu(Me-amd)]2. Its barrier on the bare face is 0.00 eV. Made ten times faster both ways, it raises the growth a few cycles later from 0.12 to 0.35, the most of 7 tried that pile up no residue. Over the last 20 of 200 more cycles the mean growth is 0.35 with that haste, and 0.12 without."}}, "rev-vdW-DF2, if every adsorbate crowds every other": {"50 to 125 °C": "self-limited growth", "150 °C": "unlimited growth, with solid B favoured", "175 to 650 °C": "no growth of Cu, with solid B favoured"}}, "one_simulated_cycle": {"about": "Cycle 100 of rev-vdW-DF2's simulation at 100 °C, on each nm². Only the largest amounts are given.", "doses": [{"dose": "[Cu(Me-amd)]2", "gases_given_off_less_taken_up": {"[Cu(Me-amd)]2(g)": -1.7, "HMe-amd(g)": 0.41, "CH3NC(CH3)NCH2(g)": 0.2, "BH2N(C(CH3)(NCH3))(CH3)(g)": 0.025}, "left_after_its_purge": {"Me-amd*": 2.6, "BN(C(CH3)(NCH3))(CH3)*": 0.067}}, {"dose": "B2H6", "gases_given_off_less_taken_up": {"BH2N(C(CH3)(NCH3))(CH3)(g)": 2.7, "B2H6(g)": -1.4, "H2(g)": 1.3}, "left_after_its_purge": {"BH*": 0.091}}]}, "simulated_window_up_to_400_°C": {"rev-vdW-DF2": "50 to 100 °C", "r²SCAN+rVV10": "50 °C", "optB88-vdW": "50 to 125 °C", "RPBE": "none", "agreement": "The functionals disagree on whether there is one.", "rev-vdW-DF2, if every adsorbate crowds every other": "50 to 125 °C", "what the precursor's own deposition leaves of each window if its carbon can also become graphite with no barrier": {"rev-vdW-DF2": "50 to 100 °C", "r²SCAN+rVV10": "50 °C", "optB88-vdW": "50 to 125 °C"}, "solids_within_a_cycle": "At 100 °C rev-vdW-DF2 favours solid B after B2H6, by 0.48 eV an atom. The model keeps such atoms on top, for another dose to remove, so a real film may be less pure, or that solid.", "self-limited growth, without the window's other conditions": {"rev-vdW-DF2": "50 to 100 °C", "r²SCAN+rVV10": "50 to 100 °C", "optB88-vdW": "50 to 125 °C", "RPBE": "none"}}}